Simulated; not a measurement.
{"material": "amorphous SiO₂/largely crystalline HfO₂ with an oxide layer of 75% Mg and 25% V", "family": "dipole layers between amorphous silica and largely crystalline hafnia", "design": {"dopant": "V", "codopant": "Mg", "share": 75}, "added_cations_1e14_per_cm2": {"Mg": 5.44, "V": 1.81}, "method": "Learned potentials made this structure. NEP89 quenched the two films, and PET-MAD relaxed them, and then, with every mass set to 25 u, melted the middle of the stack at 5000 K, held it at 3200 K for 4.5 ps, cooled it to 1400 K in 9 ps and then to 100 K, and relaxed it. r²SCAN at 500 eV (PAW, Γ point, dipole correction) then relaxed it for up to 12 steps, towards 0.12 eV/Å. Atoms tagged 0 stayed where the potentials put them, and those tagged 2 moved as one body. The undoped stacks' and crystalline oxides' values were calculated beforehand in the DFT code, with the same PAW files. A threshold shift is the vacuum step of a blank, which is the same stack with a layer of HfO₂, less this stack's.", "check_against_measurements": "This method missed its check: for six elements, differences between mean shifts were 0.32 V off, where 0.25 was allowed and predicting no change gives 0.44. That supports a large change's direction, and not its size. The other quantities are unchecked. No measured shift was compared for V.", "limits": "There is no silicon channel, gate metal or fixed charge, and the layer was put at the interface by hand. The potentials have no explicit long-range electrostatics. PET-MAD's energies favour large dipoles more than r²SCAN's do, so it probably exaggerates differences between layers. The slab's free faces can set its gap. The melt's height is fixed by an assumed volume for each oxide, which the added thickness mostly repeats.", "note": "This is one small glass. Its step scatters from glass to glass by 0.6 to 1.2 V, depending on the layer, so only the mean of many is a prediction. A state's shares are as the DFT code divides it among the atoms, and another division would give other shares.", "zero_of_the_shifts": "The blank only adds HfO₂ to HfO₂, which should shift nothing, yet its vacuum step lies 0.26 ± 0.05 V from that of the stack with no layer, for an unknown cause. So the zero of these shifts is unsure by about that much, and those from the blank were mostly more negative than the measured ones.", "threshold_shift_of_all_cells_V": {"mean": -0.298, "standard_error": 0.081, "cells": 127, "mean_from_the_stack_with_no_layer": -0.029}, "r2SCAN": {"vacuum_step_hafnia_less_silica_eV": -1.227, "slab_gap_eV": 1.628, "highest_filled_state_shares": {"O": 0.94, "Si": 0.05, "Hf": 0.0, "Mg": 0.01, "V": 0.0}, "lowest_empty_state_shares": {"O": 0.28, "Si": 0.02, "Hf": 0.0, "Mg": 0.0, "V": 0.7}, "threshold_shift_V": -0.112, "largest_force_left_eV_per_angstrom": 0.099, "dopants": {"Mg": {"effective_coordination_number": 4.27, "oxygen_bond_angstrom": 2.022, "share_of_its_oxygens_on_Si": 0.59, "share_of_its_oxygens_on_Hf": 0.55}, "V": {"effective_coordination_number": 4.04, "oxygen_bond_angstrom": 1.734, "share_of_its_oxygens_on_Si": 0.67, "share_of_its_oxygens_on_Hf": 0.0}}, "Si_O_Si_bridges": 34, "oxygens_on_one_Si": 28, "O_O_bonds": 0}, "structure_from_the_learned_potentials": {"cell_angstrom": [10.5, 10.5, 29.0], "elements": "O Si O O O O Si O O O Si O O O Si O O Si O Si O Si O O O Si O Si Si O Si Si O O O O Si O O O O O Si O O O O O Si Si Si Si O O O O O O O O Si O O Si Si Si O O Si O Si O Hf O O O Hf Hf Hf O O O Hf Hf O O O Hf Hf O O Hf O O O O Hf O O Hf Hf Hf O O O O O O Hf O Hf O O O O O Hf O Hf Hf O Hf O Hf O O O O O O Hf O Hf O O O O O Hf Hf O O O O Mg O V O O Mg V Mg O O O O Mg O Mg O Mg O O", "tags": "1010111101100101101110101000101111011100001000010010101001000001011011002222222111221221121211111221122211222111212121212121212122112212121112111111111111111111111", "positions_angstrom": [[8.021, 2.619, 13.866], [9.276, 6.598, 9.03], [1.71, 10.337, 10.996], [2.996, 5.014, 5.313], [1.912, 4.401, 13.708], [7.218, 8.0, 15.896], [0.457, 3.796, 17.456], [10.326, 4.889, 11.272], [1.563, 6.036, 7.044], [8.571, 6.457, 10.478], [7.271, 2.853, 12.456], [9.256, 2.443, 7.597], [2.486, 1.594, 9.037], [5.794, 0.422, 18.307], [8.118, 1.306, 7.486], [9.706, 0.555, 10.108], [3.647, 5.9, 15.211], [5.619, 5.34, 8.584], [3.227, 2.218, 13.276], [2.939, 0.439, 10.074], [3.049, 7.232, 10.783], [3.418, 9.474, 7.567], [4.636, 0.07, 13.136], [8.483, 7.932, 8.511], [4.815, 8.302, 14.418], [4.455, 5.193, 6.016], [5.246, 6.572, 5.653], [1.819, 4.564, 6.38], [5.572, 9.694, 14.104], [4.248, 5.209, 7.674], [4.442, 1.507, 12.481], [0.9, 3.918, 10.51], [1.756, 6.874, 13.521], [3.976, 5.54, 12.609], [0.328, 7.123, 8.976], [7.506, 4.49, 12.185], [0.035, 10.282, 11.29], [1.148, 2.77, 11.688], [0.644, 3.569, 8.884], [4.739, 2.2, 7.73], [10.146, 8.079, 6.602], [4.772, 8.794, 6.991], [0.936, 8.788, 15.878], [6.522, 4.073, 8.065], [7.016, 1.912, 6.452], [3.622, 9.763, 9.17], [6.17, 6.789, 8.111], [7.425, 9.873, 10.734], [5.922, 2.996, 6.974], [5.887, 7.631, 6.738], [8.045, 0.731, 10.272], [8.675, 8.676, 7.086], [4.042, 1.207, 10.962], [8.685, 10.321, 7.135], [7.933, 2.021, 11.283], [0.257, 4.085, 6.277], [2.465, 3.141, 6.901], [4.57, 7.206, 17.563], [2.119, 8.528, 7.42], [7.323, 1.287, 8.901], [10.026, 3.853, 7.73], [3.101, 0.407, 6.834], [5.366, 3.873, 5.714], [2.866, 5.733, 13.821], [0.922, 7.451, 7.483], [1.752, 2.858, 13.23], [5.688, 2.54, 12.565], [9.201, 5.213, 8.131], [8.382, 6.956, 18.974], [5.192, 5.374, 10.138], [3.167, 1.871, 7.582], [7.318, 8.254, 6.248], [9.844, 2.326, 22.158], [8.489, 9.33, 23.618], [3.238, 5.826, 23.628], [8.489, 5.825, 23.62], [9.857, 5.825, 22.151], [7.188, 4.073, 23.257], [9.857, 9.327, 22.149], [9.268, 5.944, 20.026], [2.641, 9.13, 18.985], [6.827, 3.267, 19.152], [1.942, 7.575, 23.258], [7.194, 7.576, 23.249], [9.391, 4.102, 17.701], [8.43, 0.59, 21.668], [6.039, 2.328, 23.686], [1.702, 0.981, 16.086], [6.978, 10.134, 19.699], [3.181, 4.068, 21.677], [2.393, 4.649, 10.456], [1.934, 0.578, 23.265], [8.32, 0.419, 18.39], [0.39, 2.132, 17.15], [9.59, 7.417, 18.007], [1.039, 4.813, 16.332], [8.394, 8.85, 14.659], [0.787, 2.326, 23.687], [5.71, 4.074, 21.873], [6.088, 4.329, 17.646], [3.226, 4.085, 19.564], [4.605, 5.826, 22.155], [0.461, 4.073, 21.875], [6.049, 5.831, 23.678], [0.573, 9.882, 17.154], [9.671, 2.358, 20.005], [3.193, 7.578, 21.674], [5.708, 0.58, 21.873], [4.592, 2.327, 22.164], [5.848, 0.066, 15.446], [3.59, 0.527, 19.08], [2.169, 6.564, 19.04], [6.05, 9.324, 23.679], [4.103, 4.382, 17.758], [5.72, 7.578, 21.861], [1.631, 7.6, 16.707], [7.187, 0.579, 23.256], [6.438, 5.288, 15.819], [4.604, 9.328, 22.157], [0.874, 8.086, 18.686], [3.23, 2.329, 23.646], [3.928, 7.582, 19.425], [8.431, 4.067, 21.669], [8.554, 4.027, 19.545], [0.797, 5.83, 23.682], [4.911, 9.388, 20.057], [3.238, 9.329, 23.629], [4.171, 2.355, 19.949], [0.461, 0.58, 21.874], [3.18, 0.59, 21.678], [5.452, 7.044, 15.809], [6.993, 9.373, 13.376], [1.936, 4.073, 23.264], [8.481, 2.328, 23.637], [1.76, 9.815, 14.965], [0.471, 7.577, 21.865], [1.736, 1.123, 19.326], [8.444, 7.578, 21.664], [7.075, 0.881, 16.738], [10.387, 0.765, 18.978], [10.308, 9.438, 19.888], [0.797, 9.323, 23.68], [4.459, 5.706, 20.074], [1.433, 3.939, 18.747], [0.334, 6.048, 14.909], [10.075, 0.223, 12.746], [8.907, 5.54, 12.314], [10.324, 8.665, 11.285], [10.239, 8.031, 15.073], [8.32, 8.297, 11.22], [3.657, 5.724, 10.926], [2.695, 5.863, 17.011], [0.917, 2.088, 14.403], [3.3, 1.019, 17.124], [8.515, 7.129, 12.894], [8.651, 0.177, 15.468], [9.509, 1.381, 14.08], [9.401, 5.036, 13.919], [1.541, 8.003, 11.893], [7.341, 5.762, 18.488], [7.833, 4.085, 15.148], [6.927, 2.827, 16.491], [7.456, 8.284, 19.301]]}, "structure_after_r2SCAN": {"cell_angstrom": [10.5, 10.5, 29.0], "elements": "O Si O O O O Si O O O Si O O O Si O O Si O Si O Si O O O Si O Si Si O Si Si O O O O Si O O O O O Si O O O O O Si Si Si Si O O O O O O O O Si O O Si Si Si O O Si O Si O Hf O O O Hf Hf Hf O O O Hf Hf O O O Hf Hf O O Hf O O O O Hf O O Hf Hf Hf O O O O O O Hf O Hf O O O O O Hf O Hf Hf O Hf O Hf O O O O O O Hf O Hf O O O O O Hf Hf O O O O Mg O V O O Mg V Mg O O O O Mg O Mg O Mg O O", "tags": "1010111101100101101110101000101111011100001000010010101001000001011011002222222111221221121211111221122211222111212121212121212122112212121112111111111111111111111", "positions_angstrom": [[8.048, 2.467, 13.899], [9.276, 6.598, 9.03], [1.652, 10.282, 10.927], [2.996, 5.014, 5.313], [2.361, 4.061, 13.45], [7.431, 7.818, 15.684], [0.671, 3.407, 17.021], [10.388, 4.741, 11.273], [1.563, 6.036, 7.044], [8.591, 6.361, 10.471], [7.21, 2.706, 12.546], [9.256, 2.443, 7.597], [2.486, 1.594, 9.037], [5.994, 0.065, 18.033], [8.118, 1.306, 7.486], [9.633, 0.463, 10.157], [3.881, 5.66, 15.004], [5.619, 5.34, 8.584], [3.155, 1.613, 13.446], [2.894, 0.417, 10.066], [2.998, 7.249, 10.707], [3.418, 9.474, 7.567], [4.882, -0.242, 12.804], [8.483, 7.932, 8.511], [5.086, 7.977, 14.081], [4.455, 5.193, 6.016], [5.246, 6.572, 5.653], [1.819, 4.564, 6.38], [5.802, 9.385, 13.792], [4.248, 5.209, 7.674], [4.486, 1.262, 12.501], [0.978, 3.841, 10.476], [1.826, 6.54, 13.413], [4.15, 5.578, 12.444], [0.328, 7.123, 8.976], [7.53, 4.307, 12.178], [0.003, 10.122, 11.258], [1.296, 2.594, 11.53], [0.644, 3.569, 8.884], [4.739, 2.2, 7.73], [10.146, 8.079, 6.602], [4.772, 8.794, 6.991], [1.228, 8.541, 15.524], [6.522, 4.073, 8.065], [7.016, 1.912, 6.452], [3.622, 9.763, 9.17], [6.17, 6.789, 8.111], [7.347, 9.693, 10.524], [5.922, 2.996, 6.974], [5.887, 7.631, 6.738], [7.963, 0.598, 10.253], [8.675, 8.676, 7.086], [3.942, 1.224, 11.001], [8.685, 10.321, 7.135], [7.757, 1.765, 11.389], [0.257, 4.085, 6.277], [2.465, 3.141, 6.901], [4.891, 6.747, 17.283], [2.119, 8.528, 7.42], [7.323, 1.287, 8.901], [10.026, 3.853, 7.73], [3.101, 0.407, 6.834], [5.366, 3.873, 5.714], [3.048, 5.51, 13.659], [0.922, 7.451, 7.483], [1.85, 2.601, 13.072], [5.605, 2.416, 12.725], [9.201, 5.213, 8.131], [8.701, 6.601, 18.617], [5.239, 5.394, 10.127], [3.167, 1.871, 7.582], [7.318, 8.254, 6.248], [10.167, 1.881, 21.719], [8.812, 8.885, 23.18], [3.562, 5.381, 23.19], [8.812, 5.38, 23.181], [10.18, 5.38, 21.713], [7.511, 3.628, 22.819], [10.18, 8.882, 21.711], [9.676, 5.55, 19.573], [2.892, 8.71, 18.579], [7.078, 3.011, 18.906], [2.265, 7.13, 22.82], [7.517, 7.131, 22.811], [9.542, 3.634, 17.089], [8.754, 0.145, 21.23], [6.362, 1.883, 23.248], [2.102, 0.737, 15.522], [7.283, 9.783, 19.355], [3.504, 3.623, 21.239], [2.44, 4.621, 10.431], [2.257, 0.133, 22.827], [8.528, 0.136, 18.064], [0.766, 1.758, 16.747], [9.854, 7.02, 17.55], [1.284, 4.493, 15.99], [8.621, 8.712, 14.485], [1.11, 1.881, 23.249], [6.033, 3.629, 21.435], [6.149, 4.12, 17.519], [3.318, 3.592, 19.169], [4.928, 5.381, 21.717], [0.784, 3.628, 21.436], [6.372, 5.386, 23.239], [0.883, 9.632, 16.738], [9.949, 1.952, 19.551], [3.516, 7.133, 21.235], [6.032, 0.135, 21.435], [4.916, 1.882, 21.726], [6.027, -0.202, 15.112], [3.833, 0.108, 18.718], [2.409, 6.143, 18.666], [6.373, 8.88, 23.241], [4.142, 3.937, 17.387], [6.043, 7.133, 21.423], [1.83, 7.263, 16.312], [7.51, 0.134, 22.818], [6.676, 5.012, 15.692], [4.927, 8.883, 21.719], [1.128, 7.663, 18.312], [3.553, 1.884, 23.208], [4.172, 7.151, 19.094], [8.754, 3.622, 21.231], [8.862, 3.642, 19.11], [1.12, 5.385, 23.244], [5.176, 8.923, 19.65], [3.561, 8.884, 23.191], [4.436, 1.954, 19.53], [0.784, 0.135, 21.436], [3.503, 0.145, 21.24], [5.736, 6.743, 15.516], [7.256, 9.106, 13.094], [2.259, 3.628, 22.826], [8.804, 1.883, 23.199], [2.103, 9.481, 14.557], [0.794, 7.132, 21.426], [2.015, 0.838, 18.998], [8.767, 7.133, 21.226], [7.165, 0.652, 16.482], [10.713, 0.387, 18.487], [10.61, 9.054, 19.445], [1.12, 8.878, 23.242], [4.742, 5.202, 19.602], [1.46, 3.608, 18.422], [0.447, 5.906, 14.856], [10.076, -0.037, 12.759], [8.952, 5.347, 12.304], [10.287, 8.511, 11.238], [10.453, 7.889, 14.756], [8.194, 8.179, 11.286], [3.672, 5.763, 10.822], [2.924, 5.491, 16.715], [0.858, 2.005, 14.181], [3.529, 0.652, 16.771], [8.586, 6.906, 12.898], [8.789, 0.012, 15.319], [9.544, 1.256, 13.975], [9.545, 4.821, 13.856], [1.46, 7.788, 11.901], [7.643, 5.423, 18.215], [8.21, 3.82, 15.335], [6.911, 2.578, 16.386], [7.826, 7.956, 18.957]]}, "run_times": ["melt and quench of 2 cells with the learned potential PET-MAD, 64 runs (163 atoms): 3,228 to 6,364 s each on 4 vCPUs (AMD EPYC, Intel Xeon).", "r²SCAN relaxation, 128 runs (163 atoms): 107 to 753 s each on 16 vCPUs (AMD EPYC, Intel Xeon).", "HSE06 single point, 4 runs (163 atoms): 547 to 902 s each on 16 vCPUs (AMD EPYC, Intel Xeon)."]}